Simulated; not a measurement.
{"formula": "La3In4Ge", "space_group": "I4/mcm", "property": "surface energy and work function", "of": {"face": "(1 0 1)", "termination": "half a plane of Ge, with In at 0.30 Å beneath it as cut"}, "method": {"name": "r²SCAN on a slab", "program": "dft"}, "notes": ["The cut leaves half of one plane on each side, and a face that ends in a whole plane can have very different values.", "The cut breaks 15.4 La–In (3.26 to 3.50 Å), 4.6 La–Ge (3.04 to 3.24 Å) and 3.1 In–In (3.08 Å) bonds per nm², for the two new faces together.", "The slab is bare and stoichiometric. A learned potential (PET-OMat) chose its cut and starting positions, from which r²SCAN relaxed it."], "caution": "Some of these results are doubtful; see the notes after them.", "values": {"surface_energy_J_per_m2": null, "work_function_eV": null}, "structure": {"cell": {"a": 8.683, "c": 12.168}, "sites": [["La", "4a", 0, 0, 0.25], ["La", "8h", 0.166, 0.666, 0], ["In", "16l", 0.1423, 0.6423, 0.3149], ["Ge", "4c", 0, 0, 0]], "relaxed_in": "r²SCAN", "starting_structure": "a calculated one from the Materials Project", "slab": {"atoms": 64, "thickness_A": 14.1, "surface_cell": {"a": 8.64, "b": 15.02, "gamma": 89.7}}}, "ground_state": {"method": "r²SCAN", "program": "dft", "energy_above_hull_meV_per_atom": 10, "magnetic_order": "none"}, "notes_on_the_results": {"notes": ["More than 3.5 Å below the face, neighbouring atoms move 0.5 Å against each other as the slab relaxes, so it may no longer be a piece of this crystal. So its figures are unreliable, and none is given as a value."], "on_the_method": {"known_error": "None applies, since it gives no value."}}, "run_times": {"this_property": ["The learned potential PET-OMat, first guess at the structure, which DFT may not use (16 atoms): 9 s on 4 vCPUs (AMD EPYC).", "The learned potential PET-OMat, screening and relaxations of candidate slabs, 3 runs (at most 112 atoms): from 87 s (1 face) to 8.3 min (12 faces) on 16 vCPUs (AMD EPYC), summing to 12 min.", "r²SCAN relaxation in a fixed cell, 5 runs (cell with vacuum): from 52 s (32 atoms, 25 k-points, 6 steps) to 5.2 min (64 atoms, 15 k-points, 9 steps) on 16 vCPUs (AMD EPYC), summing to 12 min.", "r²SCAN single point, 9 runs: from 43 s (16 atoms, 490 k-points) to 3.2 min (64 atoms, 28 k-points, cell with vacuum) on 16 vCPUs (AMD EPYC), summing to 14 min.", "Together these used 10 vCPU-hours.", "These runs were for 5 cuts of its faces together."]}}